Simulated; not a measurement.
{"formula": "TlCuCoCl4", "space_group": "I-4", "property": "refractive index and optical absorption", "method": {"name": "r²SCAN+U+rVV10 by independent particles, moved to HSE06's gap, without excitons, local fields, phonons or spin–orbit coupling", "program": "dft", "known_error": "We have no test on magnets, and in our tests on 54 other crystals with direct gaps over 1.2 eV, it missed the refractive index measured below the gap by 3% on average."}, "notes": ["The onsets share the error of HSE06's gap. In our tests on 44 magnetic insulators of 3d metals, HSE06 missed the measured gap, mostly an edge of absorption, by 0.7 eV on average, and was usually too wide.", "Coordinates of k are in the reciprocal axes of the conventional cell.", "The remaining notes are on the crystal's structure and ground state.", "r²SCAN binds monovalent Cu in halides too weakly against divalent Cu and the metal, by 0.3 to 0.5 eV for each Cu atom in our tests against measurement. So it makes the real CuCl, CuBr and CuI unstable, and halides with less Cu too stable.", "In our tests on five chlorides and bromides, the gap in r²SCAN with a U was up to 1.5 eV too narrow.", "r²SCAN+U+rVV10 can choose the wrong magnetic order, or give one to a crystal that really has none."], "caution": "Some of these results are doubtful; see the notes after them.", "structure": {"cell": {"a": 6.891, "c": 7.815}, "sites": [["Tl", "2a", 0, 0, 0], ["Cu", "2b", 0, 0, 0.5], ["Co", "2c", 0, 0.5, 0.25], ["Cl", "8g", 0.1667, 0.2362, 0.3535]], "relaxed_in": "r²SCAN+U+rVV10 (U = 2.3 eV on Co)", "starting_structure": "a calculated one from the Alexandria database"}, "values": {"refractive_index_at_long_wavelengths": 1.88, "electronic_permittivity": 3.53, "refractive_index_at_589_nm": 1.95, "refractive_index_at_589_nm_by_polarisation": {"across c": 1.99, "along c": 1.87}, "birefringence_at_long_wavelengths": 0.1, "birefringence_at_589_nm": 0.121, "abbe_number": 13, "onset_of_direct_absorption_at_1_per_μm_eV": 2.95, "onset_above_band_gap_eV": 0.05, "onset_of_direct_absorption_at_10_per_μm_eV": 3.3, "direct_absorption_at_589_nm_per_μm": 0, "efficiency_of_an_ideal_solar_cell_0.5_μm_thick_by_direct_absorption_percent": 5.0}, "ground_state": {"method": "r²SCAN+U+rVV10", "program": "dft", "energy_above_hull_meV_per_atom": 77, "magnetic_order": "ferromagnetic"}, "notes_on_the_results": {"notes": ["Every transition is moved up by 1.51 eV, which makes the least direct gap 2.95 eV, as in HSE06. The band gap in HSE06 is 2.91 eV, and without phonons nothing is absorbed between the two.", "The transition across r²SCAN+U+rVV10's least direct gap, at the zone-boundary point k = (0, 0, 1), is weak: its Kane energy 2|p|²/m is 0.09 eV, as a mean over polarisations (0.14 across c and 0.00 along c). That is summed over the 2 transitions within about 0.03 eV of the lowest. The first transition at that point whose mean Kane energy is 1 eV or more lies 2.64 eV higher.", "The polarisations' onsets lie close together: their spread, from where one reaches 1 per μm to where all do, is 0.04 eV.", "Up to 10 eV, the mean ε₂, smoothed by 0.1 eV, has 6 peaks, of which the lowest in energy and the most prominent are 1.6 at 3.4 eV, 2.0 at 5.1 eV, 3.7 at 7.5 eV and 4.2 at 8.9 eV.", "Sunlight (AM1.5G) offers 2.4 mA/cm² above the band gap of 2.91 eV, of which a film 500 nm thick on a mirror, with no reflection at its front, absorbs 2.1. With only the radiative loss of a perfect absorber with that gap, a film's efficiency would be 5.0%. That is as uncertain as the absorption near the edge.", "The shift exceeds the gap that it corrects, so the strength of the absorption near the edge is uncertain. Where that absorption is strong, the index is uncertain too, even at long wavelengths. In a magnet one shift for all transitions is crude, and those within an ion's own shell, which colour many such crystals, are missing. If p, d or f levels of Tl form a band edge, spin–orbit coupling mixes them, which can brighten a weak or forbidden transition, though not one that parity forbids."]}, "run_times": {"this_property": ["HSE06 single point with band energies (7 atoms, 45 k-points, bands at 5 k-points, spin-polarised): 51 s on 16 vCPUs (Intel Xeon).", "r²SCAN+U+rVV10 single point with independent-particle optics (7 atoms, 192 k-points, 48-point k-mesh for the optics, 79 bands, k·p interpolation between the k-points, spin-polarised): 81 s on 4 vCPUs (Intel Xeon).", "r²SCAN+U+rVV10 single point with independent-particle optics (7 atoms, 192 k-points, 1 k-point for the optics, 17 empty bands, spin-polarised): 1.8 min on 4 vCPUs (Intel Xeon).", "Together these used 26 vCPU-minutes."]}}